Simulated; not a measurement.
{"formula": "NbNi4Ru", "space_group": "F-43m", "property": "electric field gradients and quadrupole couplings", "method": {"name": "r²SCAN", "program": "our DFT code", "known_error": "In our tests on 74 crystals, none a known magnet or with a U, 83 quadrupole couplings lay typically 10% from the measured ones, but small ones can be far off, and in four salts with nearly degenerate d orbitals Fe's Mössbauer splittings were mostly 1.6 to 3 times too large."}, "notes": ["The gradients are for atoms at rest. Vzz is the tensor's principal value of largest size. A coupling is the size of eQVzz/h, for the isotope's tabulated quadrupole moment Q (Stone, IAEA, INDC(NDS)-0833, 2021).", "The gradient at Ni is less sure than the known error says. In our repeats of gradients over 0.3 × 10²¹ V/m² that passed our other checks, our DFT code's and VASP's sizes differed by over a quarter at 17 of 48 sites of Ni and 12 of 44 of Ir, against 4% of all others.", "The gradients are those of the magnetic state, whose order, uneven filling of the orbitals or slight distortion can give a site a gradient or an asymmetry that the structure's symmetry forbids. Where it makes a site's atoms differ, the largest is given. An NQR line leaves out the hyperfine field of that order, which would split it.", "The remaining notes are on the crystal's structure and ground state.", "r²SCAN can give a metal moments that are too large, or that the real one lacks, and can choose the wrong order."], "caution": "The crystal's structure or ground state is in some doubt; see the notes after the results.", "values": {"sites": {"Nb": {"Vzz_1e21_V_per_m2": 0.0}, "Ni": {"Vzz_1e21_V_per_m2": 1.17, "asymmetry": 0.0, "Vzz_axis": "along ⟨111⟩", "isotope": "61Ni", "quadrupole_coupling_size_MHz": 4.59, "highest_NQR_line_MHz": 2.3}, "Ru": {"Vzz_1e21_V_per_m2": 0.0}}}, "structure": {"cell": {"a": 6.609}, "sites": [["Nb", "4a", 0, 0, 0], ["Ni", "16e", 0.6242, 0.6242, 0.6242], ["Ru", "4c", 0.25, 0.25, 0.25]], "relaxed_in": "r²SCAN", "starting_structure": "a calculated one from the Alexandria database"}, "ground_state": {"method": "r²SCAN", "program": "our DFT code", "energy_above_hull_meV_per_atom": 27, "magnetic_order": "ferromagnetic"}, "notes_on_the_results": {"notes": ["Among the atoms of Ni, Vzz lies along 4 different directions.", "By Löwdin's projections, Ni's d orbitals hold 8.78 electrons, and dxy + dx²−y² − (dxz + dyz)/2 − dz² is +0.08, with z along the axis of Vzz. These counts move charge from anions to cations, so they compare only between sites with like neighbours, and to about 0.03 electron. A positive imbalance makes Vzz more positive, but uneven p orbitals, which aren't counted, often outweigh it.", "The remaining notes are on the crystal's structure and ground state.", "The ground state leaves out spin–orbit coupling, which is strong on Ru, and can change or remove the moments, and with them the order and any gap."]}, "run_times": {"this_property": ["Our DFT code, r²SCAN single point with electric field gradients (6 atoms, 5,488 k-points, spin-polarised): 39 s on 16 vCPUs (AMD EPYC).", "Our DFT code, r²SCAN single point with electric field gradients (6 atoms, 14×14×14 k-mesh, spin-polarised): 83 s on 4 vCPUs (AMD EPYC).", "Our DFT code, r²SCAN single point (6 atoms, 12×12×12 k-mesh, spin-polarised): 72 s on 4 vCPUs (AMD EPYC).", "Together these used 21 vCPU-minutes."]}}